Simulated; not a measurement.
{"material": "amorphous SiO₂/largely crystalline HfO₂ with an oxide layer of 75% Ho and 25% Ce", "family": "dipole layers between amorphous silica and largely crystalline hafnia", "design": {"dopant": "Ho", "codopant": "Ce", "share": 25}, "added_cations_1e14_per_cm2": {"Ce": 1.81, "Ho": 5.44}, "method": "Learned potentials made this structure. NEP89 quenched the two films, and PET-MAD relaxed them, and then, with every mass set to 25 u, melted the middle of the stack at 5000 K, held it at 3200 K for 4.5 ps, cooled it to 1400 K in 9 ps and then to 100 K, and relaxed it. r²SCAN in our DFT code at 500 eV (PAW, Γ point, dipole correction) then relaxed it for up to 12 steps, towards 0.12 eV/Å. Atoms tagged 0 stayed where the potentials put them, and those tagged 2 moved as one body. The undoped stacks' and crystalline oxides' values were calculated beforehand in our DFT code, with the same PAW files. A threshold shift is the vacuum step of a blank, which is the same stack with a layer of HfO₂, less this stack's. The learned potential is poor for open 4f shells, so it melted Y in place of Ho, and only the DFT relaxation tells the two apart. There Ho is trivalent, with its 4f electrons held in the core, so their levels are left out of the gap.", "check_against_measurements": "This method missed its check: for six elements, differences between mean shifts were 0.32 V off, where 0.25 was allowed and predicting no change gives 0.44. That supports a large change's direction, and not its size. The other quantities are unchecked. No measured shift was compared for Ce. No measured shift was compared for Ho.", "limits": "There is no silicon channel, gate metal or fixed charge, and the layer was put at the interface by hand. The potentials have no explicit long-range electrostatics. PET-MAD's energies favour large dipoles more than r²SCAN's do, so it probably exaggerates differences between layers. The slab's free faces can set its gap. The melt's height is fixed by an assumed volume for each oxide, which the added thickness mostly repeats.", "note": "This is one small glass. Its step scatters from glass to glass by 0.6 to 1.2 V, depending on the layer, so only the mean of many is a prediction. A state's shares are as our DFT code divides it among the atoms, and another division would give other shares.", "caution": "Some of these results are doubtful; see the notes after them.", "zero_of_the_shifts": "The blank only adds HfO₂ to HfO₂, which should shift nothing, yet its vacuum step lies 0.26 ± 0.05 V from that of the stack with no layer, for an unknown cause. So the zero of these shifts is unsure by about that much, and those from the blank were mostly more negative than the measured ones.", "threshold_shift_of_all_cells_V": {"mean": -0.411, "standard_error": 0.067, "cells": 126, "mean_from_the_stack_with_no_layer": -0.133}, "r2SCAN": {"vacuum_step_hafnia_less_silica_eV": -0.879, "slab_gap_eV": 0.443, "highest_filled_state_shares": {"O": 0.95, "Si": 0.0, "Hf": 0.05, "Ho": 0.0, "Ce": 0.0}, "lowest_empty_state_shares": {"O": 0.03, "Si": 0.0, "Hf": 0.0, "Ho": 0.0, "Ce": 0.97}, "threshold_shift_V": -0.946, "largest_force_left_eV_per_angstrom": 0.898, "dopants": {"Ce": {"effective_coordination_number": 3.01, "oxygen_bond_angstrom": 2.111, "share_of_its_oxygens_on_Si": 0.25, "share_of_its_oxygens_on_Hf": 0.62}, "Ho": {"effective_coordination_number": 4.79, "oxygen_bond_angstrom": 2.218, "share_of_its_oxygens_on_Si": 0.38, "share_of_its_oxygens_on_Hf": 0.69}}, "Si_O_Si_bridges": 41, "oxygens_on_one_Si": 14, "O_O_bonds": 0}, "structure_from_the_learned_potentials": {"cell_angstrom": [10.5, 10.5, 29.0], "elements": "O Si O O O O O O Si Si O O O Si O O O Si O O Si O O O Si Si O Si Si Si Si O O O O O O Si Si O Si O Si O O O O O Si Si O O O Si O O O Si O O Si O Si O O Si Si O O O O O Hf O O O Hf O O O O O O O O O Hf O Hf O O O O O O O Hf O O O O O Hf O Hf O O O Hf O Hf Hf Hf O O O Hf O Hf Hf O O O Hf Hf O Hf O Hf O O Hf O O O Hf O Hf Hf Hf O Hf O O O Ho Ho O O O O Ce Ho O O Ho O Ho O Ho Ce O O O O", "tags": "110000110001111101010001101100011000100010010101110001001001010101101000212111222211222212122122111221111212222212121111211221222122111112122111111111111111111111111", "positions_angstrom": [[10.35, 3.937, 12.216], [0.753, 1.218, 9.153], [7.84, 9.416, 5.56], [8.157, 5.403, 7.349], [1.144, 0.239, 5.806], [3.814, 4.537, 5.547], [9.631, 7.087, 12.336], [6.945, 0.932, 9.609], [5.002, 1.686, 6.082], [2.759, 5.348, 6.51], [5.724, 2.92, 5.336], [7.145, 1.333, 13.346], [4.57, 0.094, 9.654], [6.03, 2.223, 12.639], [7.548, 7.83, 13.572], [1.156, 2.674, 14.566], [7.448, 3.324, 8.857], [9.963, 3.413, 10.762], [1.737, 1.59, 7.928], [6.347, 2.519, 18.412], [8.158, 5.497, 5.721], [0.932, 2.723, 5.608], [3.029, 6.828, 5.928], [9.399, 4.662, 9.822], [0.175, 7.759, 11.277], [9.995, 9.21, 8.612], [9.852, 8.425, 10.019], [1.698, 10.248, 11.661], [6.322, 9.556, 6.126], [4.019, 7.942, 6.544], [8.679, 4.283, 8.399], [5.284, 5.818, 9.92], [0.625, 2.624, 9.96], [1.177, 5.092, 6.408], [6.14, 9.698, 7.744], [0.122, 8.522, 5.564], [1.35, 1.014, 12.58], [4.744, 5.787, 8.406], [5.435, 4.437, 5.791], [9.903, 0.354, 8.662], [9.014, 7.153, 13.832], [5.652, 0.36, 5.465], [0.051, 3.935, 6.186], [8.822, 2.264, 10.868], [9.838, 3.474, 7.581], [6.418, 3.03, 11.267], [8.956, 8.503, 7.6], [2.777, 3.302, 12.534], [2.24, 2.09, 13.417], [7.39, 2.38, 10.154], [4.578, 7.365, 7.98], [5.369, 8.294, 5.712], [9.338, 4.465, 5.232], [4.645, 10.294, 11.265], [8.583, 6.984, 5.321], [2.973, 9.179, 6.453], [1.489, 0.166, 10.123], [1.333, 9.26, 6.41], [5.412, 1.902, 7.627], [4.297, 4.818, 15.358], [9.041, 8.372, 5.978], [5.744, 9.172, 11.73], [1.845, 1.586, 6.309], [3.223, 9.723, 11.767], [5.596, 4.886, 7.353], [5.499, 3.727, 15.227], [5.733, 0.55, 8.607], [3.397, 1.702, 5.899], [3.318, 1.318, 14.288], [3.217, 5.222, 8.092], [0.969, 8.95, 7.967], [6.674, 5.241, 5.092], [6.455, 7.839, 23.482], [8.766, 5.585, 14.317], [10.412, 6.1, 23.855], [5.596, 3.428, 13.636], [9.781, 0.902, 19.676], [6.997, 7.419, 16.536], [2.353, 9.596, 23.902], [5.158, 9.588, 23.851], [2.672, 4.341, 22.078], [10.452, 4.352, 21.892], [3.897, 9.46, 20.277], [0.969, 10.212, 19.544], [2.354, 6.09, 23.896], [7.928, 0.842, 22.091], [6.454, 0.839, 23.478], [7.6, 9.592, 23.908], [10.174, 4.233, 19.648], [10.459, 0.843, 21.895], [4.911, 1.153, 12.1], [10.404, 2.603, 23.846], [2.678, 0.841, 22.087], [1.283, 5.28, 14.017], [5.209, 7.833, 21.893], [7.93, 7.846, 22.097], [0.896, 8.288, 16.482], [9.45, 8.068, 17.815], [1.003, 10.257, 16.45], [5.201, 4.338, 21.886], [2.348, 2.595, 23.897], [3.866, 6.413, 20.335], [2.803, 0.454, 19.676], [8.854, 0.927, 17.869], [10.053, 3.991, 14.245], [10.46, 7.857, 21.902], [0.131, 4.5, 16.203], [7.924, 4.347, 22.085], [3.792, 6.09, 22.369], [7.595, 2.592, 23.897], [9.042, 6.096, 22.381], [1.204, 4.344, 23.475], [5.287, 7.914, 19.729], [5.207, 0.835, 21.89], [1.442, 7.715, 18.478], [5.157, 6.084, 23.847], [7.699, 9.062, 17.372], [2.54, 2.936, 16.886], [2.912, 6.043, 18.656], [10.364, 7.996, 19.71], [5.153, 2.591, 23.844], [7.27, 0.064, 16.037], [6.595, 6.301, 19.688], [1.21, 7.846, 23.485], [1.205, 0.845, 23.48], [4.446, 4.58, 18.414], [3.794, 9.592, 22.374], [7.6, 6.089, 23.906], [9.038, 2.596, 22.372], [4.352, 7.531, 18.002], [10.41, 9.604, 23.866], [3.788, 2.592, 22.367], [4.343, 6.444, 12.712], [8.575, 4.458, 18.377], [5.305, 2.311, 16.08], [2.168, 4.519, 15.681], [9.11, 9.519, 20.241], [6.45, 4.34, 23.474], [7.458, 1.996, 16.673], [9.046, 9.596, 22.386], [2.679, 7.844, 22.09], [4.236, 2.636, 18.012], [3.62, 2.286, 19.987], [9.56, 6.199, 20.215], [6.89, 4.196, 15.956], [6.649, 9.824, 13.95], [4.506, 7.197, 15.882], [5.027, 9.161, 15.092], [0.751, 9.038, 12.114], [1.403, 4.939, 19.177], [8.921, 2.648, 20.342], [5.926, 6.899, 11.723], [3.368, 10.398, 15.787], [2.447, 6.161, 16.646], [6.574, 9.185, 18.893], [2.377, 5.353, 12.18], [9.884, 7.764, 15.091], [8.45, 5.737, 16.618], [3.601, 0.612, 17.892], [0.392, 1.904, 16.698], [6.563, 4.333, 19.692], [1.298, 6.697, 10.915], [0.486, 2.358, 18.862], [2.589, 8.365, 15.529], [9.04, 2.562, 15.509]]}, "structure_after_r2SCAN": {"cell_angstrom": [10.5, 10.5, 29.0], "elements": "O Si O O O O O O Si Si O O O Si O O O Si O O Si O O O Si Si O Si Si Si Si O O O O O O Si Si O Si O Si O O O O O Si Si O O O Si O O O Si O O Si O Si O O Si Si O O O O O Hf O O O Hf O O O O O O O O O Hf O Hf O O O O O O O Hf O O O O O Hf O Hf O O O Hf O Hf Hf Hf O O O Hf O Hf Hf O O O Hf Hf O Hf O Hf O O Hf O O O Hf O Hf Hf Hf O Hf O O O Ho Ho O O O O Ce Ho O O Ho O Ho O Ho Ce O O O O", "tags": "110000110001111101010001101100011000100010010101110001001001010101101000212111222211222212122122111221111212222212121111211221222122111112122111111111111111111111111", "positions_angstrom": [[10.292, 3.98, 12.191], [0.737, 1.232, 9.148], [7.84, 9.416, 5.56], [8.157, 5.403, 7.349], [1.144, 0.239, 5.806], [3.814, 4.537, 5.547], [9.434, 7.228, 12.297], [6.889, 0.937, 9.634], [5.002, 1.686, 6.082], [2.759, 5.348, 6.51], [5.724, 2.92, 5.336], [6.892, 1.362, 13.338], [4.506, 0.075, 9.609], [5.847, 2.293, 12.58], [7.285, 7.887, 13.492], [0.979, 2.766, 14.552], [7.448, 3.324, 8.857], [9.93, 3.42, 10.752], [1.737, 1.59, 7.928], [6.111, 2.913, 18.357], [8.158, 5.497, 5.721], [0.932, 2.723, 5.608], [3.029, 6.828, 5.928], [9.376, 4.678, 9.819], [0.08, 7.824, 11.307], [9.995, 9.21, 8.612], [9.801, 8.451, 10.014], [1.602, 10.301, 11.689], [6.322, 9.556, 6.126], [4.019, 7.942, 6.544], [8.679, 4.283, 8.399], [5.267, 5.828, 9.934], [0.592, 2.64, 9.943], [1.177, 5.092, 6.408], [6.14, 9.698, 7.744], [0.122, 8.522, 5.564], [1.239, 1.075, 12.582], [4.744, 5.787, 8.406], [5.435, 4.437, 5.791], [9.903, 0.354, 8.662], [8.785, 7.254, 13.771], [5.652, 0.36, 5.465], [0.051, 3.935, 6.186], [8.789, 2.268, 10.874], [9.838, 3.474, 7.581], [6.373, 3.066, 11.238], [8.956, 8.503, 7.6], [2.645, 3.351, 12.548], [2.093, 2.156, 13.452], [7.359, 2.387, 10.159], [4.578, 7.365, 7.98], [5.369, 8.294, 5.712], [9.338, 4.465, 5.232], [4.508, 10.376, 11.235], [8.583, 6.984, 5.321], [2.973, 9.179, 6.453], [1.456, 0.189, 10.136], [1.333, 9.26, 6.41], [5.412, 1.902, 7.627], [4.09, 4.957, 15.244], [9.041, 8.372, 5.978], [5.624, 9.279, 11.757], [1.845, 1.586, 6.309], [3.124, 9.762, 11.785], [5.596, 4.886, 7.353], [5.264, 3.84, 15.134], [5.704, 0.545, 8.605], [3.397, 1.702, 5.899], [3.186, 1.385, 14.305], [3.217, 5.222, 8.092], [0.969, 8.95, 7.967], [6.674, 5.241, 5.092], [6.1, 8.265, 23.448], [8.578, 5.676, 14.193], [10.057, 6.526, 23.822], [5.419, 3.523, 13.55], [9.585, 1.216, 19.708], [6.693, 7.448, 16.487], [1.999, 10.023, 23.869], [4.804, 10.014, 23.818], [2.317, 4.767, 22.045], [10.098, 4.778, 21.858], [3.511, 9.9, 20.243], [0.672, 10.223, 19.792], [1.999, 6.517, 23.863], [7.573, 1.268, 22.058], [6.099, 1.266, 23.445], [7.245, 10.019, 23.875], [9.78, 4.782, 19.691], [10.104, 1.269, 21.862], [4.706, 1.291, 11.97], [10.049, 3.03, 23.812], [2.323, 1.268, 22.054], [1.138, 5.413, 13.949], [4.854, 8.259, 21.86], [7.576, 8.272, 22.064], [0.56, 8.575, 16.443], [9.126, 8.59, 17.794], [0.761, 10.525, 16.468], [4.846, 4.764, 21.852], [1.993, 3.022, 23.864], [3.464, 6.77, 20.287], [2.335, 0.943, 19.622], [8.734, 1.536, 17.873], [9.898, 4.083, 14.186], [10.106, 8.284, 21.869], [-0.066, 4.645, 16.133], [7.57, 4.774, 22.052], [3.437, 6.516, 22.335], [7.24, 3.019, 23.864], [8.688, 6.522, 22.348], [0.849, 4.771, 23.442], [4.79, 8.374, 19.711], [4.852, 1.261, 21.857], [1.038, 7.883, 18.347], [4.802, 6.51, 23.814], [7.292, 9.153, 17.291], [2.333, 3.138, 16.851], [2.539, 6.306, 18.617], [10.066, 8.471, 19.691], [4.798, 3.017, 23.811], [7.183, 0.254, 16.033], [6.183, 6.732, 19.673], [0.855, 8.272, 23.452], [0.85, 1.271, 23.446], [4.159, 4.882, 18.363], [3.439, 10.018, 22.34], [7.245, 6.515, 23.873], [8.683, 3.023, 22.338], [3.962, 7.837, 17.96], [10.055, 10.03, 23.833], [3.434, 3.018, 22.334], [4.222, 6.563, 12.647], [8.26, 4.867, 18.341], [5.088, 2.462, 16.037], [1.978, 4.677, 15.656], [8.707, 9.933, 20.199], [6.095, 4.766, 23.44], [7.296, 2.234, 16.644], [8.692, 10.022, 22.352], [2.324, 8.27, 22.057], [4.032, 2.868, 17.99], [3.4, 2.672, 19.949], [9.189, 6.626, 20.212], [6.666, 4.327, 15.842], [6.45, 9.917, 14.02], [4.207, 7.374, 15.91], [4.862, 9.359, 15.264], [0.632, 9.11, 12.144], [1.025, 5.122, 19.046], [8.835, 3.037, 20.278], [5.796, 7.062, 11.68], [3.123, 10.563, 15.883], [2.296, 6.308, 16.599], [6.205, 9.446, 18.795], [2.266, 5.379, 12.183], [9.538, 7.917, 15.071], [8.168, 5.813, 16.452], [3.343, 0.903, 17.915], [0.222, 2.154, 16.738], [6.09, 4.794, 19.642], [1.217, 6.776, 10.987], [0.691, 2.12, 18.948], [2.293, 8.575, 15.545], [8.827, 2.766, 15.435]]}, "notes_on_the_results": {"known_limit": "Where our DFT code holds a lanthanide's 4f shell in the core, it uses pslibrary's PAW files with an added f projector. That projector was set by agreement with VASP, so a repeat in VASP isn't wholly independent. "}, "run_times": ["melt and quench of 2 cells with the learned potential PET-MAD, 64 runs (165 atoms): 2,097 to 5,542 s each on 4 vCPUs (AMD EPYC, Intel Xeon).", "r²SCAN relaxation in our DFT code, 128 runs (165 atoms): 341 to 6,477 s each on 16 vCPUs (AMD EPYC, Intel Xeon).", "HSE06 single point in our DFT code, 4 runs (165 atoms): 601 to 777 s each on 16 vCPUs (AMD EPYC)."]}